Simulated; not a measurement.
{"formula": "PbSeO4", "space_group": "P2_1/c", "property": "lattice thermal conductivity", "of": {"temperature_K": 600}, "method": {"name": "the phonons' Boltzmann equation with three-phonon, four-phonon and isotope scattering, and wave-like tunnelling between branches, on forces from r²SCAN", "program": "The DFT code, phono3py 4.13 and FourPhonon 1.3, with our own scripts for the force constants", "known_error": "In our tests near 300 K, some in PBEsol, crystals that were too anharmonic for this method or had imaginary modes came out at 0.3 to 4 times the measured value."}, "notes": ["Wavevectors q are in the reciprocal axes of the conventional cell.", "The vibrations are calculated without spin–orbit coupling, which can shift them with such heavy atoms.", "The remaining notes are on the crystal's structure and ground state.", "The gap in r²SCAN is typically 20 to 30% too narrow, by our tests.", "With spin–orbit coupling a gap in r²SCAN is usually too narrow, so it needn't be nearer the real one than the gap without."], "caution": "Some of these results are doubtful; see the notes after them.", "values": {"conductivity_W_per_m_K": null}, "structure": {"cell": {"a": 6.972, "b": 7.429, "c": 8.79, "beta": 127.31}, "sites": [["Pb", "4e", 0.1887, 0.1474, 0.285], ["Se", "4e", 0.3147, 0.6639, 0.1957], ["O", "4e", 0.136, 0.6582, 0.6193], ["O", "4e", 0.1883, 0.5039, 0.2359], ["O", "4e", 0.3462, 0.609, 0.0285], ["O", "4e", 0.4063, 0.207, 0.1178]], "relaxed_in": "r²SCAN", "starting_structure": "a measured one from the Crystallography Open Database"}, "ground_state": {"method": "r²SCAN", "program": "dft", "energy_above_hull_meV_per_atom": 0, "magnetic_order": "none"}, "notes_on_the_results": {"notes": ["The conductivity isn't settled, since at 600 K the calculated widths of its phonons are on average 17.5% of their frequencies, counting none as over 100%, and we trust this perturbation theory only up to 8%. Without four-phonon scattering, whose calculated rates are unsure once they are so high, the mean width would be 8.9%. The fitted force constants give no imaginary phonon.", "The solution itself came to 0.66 W/(m K), as a mean over directions. That and the figures below may be far off, and count as no values. In our tests, crystals that were too anharmonic mostly came out at 0.4 to 0.9 times their measured conductivities, but CuI at 4 times. The force constants were fitted to the forces in 70 randomly displaced supercells, with Born charges found by perturbation theory with r²SCAN.", "By direction, the solution came to 0.80 W/(m K) along a, 0.63 along b and 0.66 along c, and its principal values are 0.56, 0.63 and 0.80. The lowest lies 4° from the normal to a and b.", "The heat capacity is 2.52 MJ/(m³ K). In displacements as large as classical thermal motion's, the cubic forces are 22% of the harmonic ones. The strongest bonds set that figure, which says little of a loosely held atom. Over all the modes, most of which carry little heat, the phonons' widths are on average 17.5% of their frequencies, and would be 8.9% without four-phonon scattering. Four-phonon collisions make 33% of the scattering of those that carry the heat.", "Half of the heat is carried by phonons below 35 cm⁻¹, and nine tenths below 427, in a spectrum that reaches 918 and whose widest gap runs from 462 to 794. Half is carried by free paths of over 2.0 nm, in modes that hold 0.88% of the heat capacity. Half is carried by phonons that are faster than 1.5 km/s, and half by those that live longer than 1.2 ps. These medians follow whichever modes still carry the heat, so more scattering can raise them.", "By frequency, in steps of 50 cm⁻¹ from zero, the shares of the heat are 59, 10, 4, 2, 0, 0, 3, 8 and 10%, with 3% above 450. By branch, counted from the lowest at each wavevector, the first 6 carry 23, 19, 15, 2, 1 and 1%, and the other 66 together 40%.", "These are the 8 modes with the largest shares of the heat on this mesh of 245 wavevectors, each with its number of equivalent wavevectors, its frequency, speed and lifetime, and their joint share: branch 1 at q = (0, 1/7, 0), ×2, 10 cm⁻¹, 1.6 km/s, 19 ps, 3.0%; branch 3 at q = (1/7, 0, 0), ×2, 30 cm⁻¹, 3.5 km/s, 2.9 ps, 2.9%; branch 3 at q = (1/7, 0, −1/5), ×2, 31 cm⁻¹, 3.6 km/s, 2.5 ps, 2.6%; branch 3 at q = (0, 1/7, 0), ×2, 25 cm⁻¹, 3.7 km/s, 3.1 ps, 2.6%; branch 3 at q = (1/7, 1/7, 0), ×4, 34 cm⁻¹, 3.0 km/s, 2.1 ps, 2.5%; branch 3 at q = (1/7, 1/7, −1/5), ×4, 39 cm⁻¹, 3.3 km/s, 1.6 ps, 2.2%; branch 2 at q = (0, 1/7, 0), ×2, 14 cm⁻¹, 2.1 km/s, 7.3 ps, 2.0%; branch 1 at q = (1/7, 0, −1/5), ×2, 16 cm⁻¹, 1.9 km/s, 6.9 ps, 2.0%. The modes nearest Γ also stand for the longer waves that the mesh misses, so their shares, and those of the lowest frequencies, depend on the mesh. The four-phonon rates are sampled at random, so the lifetime and share of a mode that is scattered mostly that way can be far off.", "It would be 22% higher without four-phonon scattering, the same with one isotope of each element, and the same by relaxation times. Tunnelling between modes gives 66% of it, or 0.43 W/(m K), which is left out of the shares of the heat above. Our own correction for the longest sound waves, which phono3py's mesh samples poorly, gives 5% of the conductivity. In grains of 100 nm, whose walls scatter every phonon, it is 0.65 W/(m K), or 98% as much. That includes 0.43 W/(m K) of tunnelling, which was calculated again with the walls' scattering added to the modes' widths. Of the heat in those grains, tunnelling aside, half is carried below 38 cm⁻¹ and nine tenths below 430, and the lowest three branches carry 55%. With tunnelling, the conductivity within such a grain is 0.78 W/(m K) along a, 0.61 along b and 0.65 along c. Tunnelling isn't calculated again for the mean values without four-phonon scattering and with one isotope of each element, but is held at 0.43 W/(m K).", "By the fitted force constants, the lowest optical mode at Γ is 47 cm⁻¹, with 94% of its kinetic energy on Pb; and the lowest mode of the waves that double the cell, at q = (0, 0, 1/2), is 32 cm⁻¹, moving the atoms mostly along a, with 65% of its kinetic energy on Pb, 18% on O and 16% on Se. Under 40 cm⁻¹ the fit can be off by tens of cm⁻¹, and can hide a weak instability. A mode can be low because its atoms are heavy, so these shares needn't show which atom is held most loosely.", "At 600 K its phonons are strongly damped. Heat then also shifts their frequencies, which is left out, and can change the value by a third or more.", "A separate calculation of its harmonic spectrum, by frozen waves, found no imaginary mode at its own wavevectors."]}, "run_times": {"this_property": ["Drawing of randomly displaced supercells: 3 s on 4 vCPUs (AMD EPYC).", "r²SCAN single point, 74 runs: from 8 s (72 atoms, 4 k-points) to 37 s (120 atoms, 2×2×2 k-mesh) on 16 vCPUs, summing to 21 min.", "r²SCAN DFPT permittivity and Born charges with their ground state (24 atoms, 30 k-points, further k-points of its own for the field's response): 22 s on 16 vCPUs (AMD EPYC).", "phono3py and FourPhonon, phonon Boltzmann transport with three-phonon scattering and randomly sampled four-phonon processes, after a fit of force constants to given forces (24 atoms, 245 three-phonon q-points): 9.2 min on 16 vCPUs (AMD EPYC).", "Together these used 8.1 vCPU-hours."]}}